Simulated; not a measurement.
{"property": "core-level binding energies and their shifts (XPS)", "surface": "bare Ir(111)", "species": "Ru(EtCp)2 (bis(ethylcyclopentadienyl)ruthenium), after a reaction on the surface. It is split into C14H17Ru (bonded to the surface's Ir) and H (bonded to the surface's Ir). Within the adsorbate 4 Ru–C, 1 C–C and 1 C–H bonds opened.", "structure_from": "r²SCAN+rVV10 in our DFT code relaxed it, after a search with a learned potential. That search was for the whole adsorbate and met this product on the way, so other products may lie lower, and the barrier to it wasn't calculated. In that functional it lies at -3.94 eV from the clean slab and the free adsorbate.", "series": ["Core levels of the products of the adsorption of compounds of Ru on bare Ir(111), changing the ligands", "Core levels of the products of the adsorption of Ru(EtCp)2 on the close-packed faces of bare metals, changing the metal"], "slab": "The slab was cut from the bulk crystal, with 4 atomic layers. The lowest 2 are held at the bulk's places. Here its cell has 64 Ir, Ru, 14 C and 18 H in all, on 1.02 nm², which makes 0.98 of the added species per nm².", "definition": "A binding energy is the energy that takes one electron out of that atom's core shell, with the other electrons relaxed and the nuclei held, as in the main line of an X-ray photoelectron spectrum (XPS). It counts from the Fermi level. For a shift from a gas, the clean face's work function is added. A shift is this line less the other, so that a positive one is a higher binding energy. Its initial-state part is the change in the depth of the shell's Kohn–Sham level without a hole, and its final-state part is the rest, which is negative where the hole is better screened. Satellites, multiplets and vibrations are left out.", "method": "Plane-wave PAW DFT in VASP 6.6.1, in r²SCAN, RPBE and PBEsol, all on that one structure, with a cutoff of 450 eV, real-space projectors, Gaussian smearing of 0.15 eV, a shifted 3×3 mesh, and the Coulomb kernel cut off across the vacuum. The PAW files are Ir, Ru, C and H. Each energy is the difference of two self-consistent total energies, with and without the hole (ΔSCF). The hole is spherical and has no spin, and the rest of the core is frozen. The runs have no spin. The electron goes to the Fermi level. Our own classical correction, for a charge and its mirror image with the calculated dipole, takes out the repulsion of the hole's periodic images. Charges are Bader's, from critic2, and count the hole's own. They're only a rough guide to a shift, since a hole makes its atom's basin swell, and the border between two atoms of one element moves easily. So a species' gain of Bader electrons overstates what the hole draws from the slab, most of all where its atom is bonded to the surface. A bond here is a distance within about 0.4 Å of the sum of two covalent radii.", "scale": "The calculation gives only differences, so each functional is made to match one measured line of each element, which no shift depends on: Ru 3d5/2 at 280 eV from the Fermi level in ruthenium (as given by the X-Ray Data Booklet); C 1s at 290.84 eV in CH4 gas (as given by Wang and Chong, 2025); Ir 4f7/2 at 60.8 eV from the Fermi level in iridium (as given by the X-Ray Data Booklet).", "known_errors": "Our lab check was on faces of metals, clean and with atoms or small molecules. r²SCAN missed 19 measured shifts of the substrate's own top atoms by 0.07 eV on average, or 20% of their mean size (RPBE by 0.06 eV and PBEsol by 0.06 eV), and by 0.1 at most, and had the right sign in 15 of the 15 of 0.2 eV or more. It missed 34 binding energies by 0.20 eV on average, or 0.05% (RPBE by 0.26 eV and PBEsol by 0.27 eV), and by 0.7 at most. In a change of those from one species or surface to another it missed by 0.29 eV, or 23% of the changes' mean size. That met our own marks. It had no case like this one, with such a species on this sort of substrate, so these values' errors may be larger. A transition metal's own line in a compound is less sure: r²SCAN missed 6 measured shifts of Ti, Cr, Fe and Co between gases by 0.45 eV on average, or 18% (HSE06 by 0.30 eV). The scale of Ru is set in a metallic crystal, and carries over to other materials less well. On such scales r²SCAN's binding energies of gases were off from measurements by -0.1 to +0.1 eV for Sn, -1.2 to -0.3 eV for Ti, -1.1 to -0.3 eV for Cr, +0.3 to +0.4 eV for Fe and +0.2 to +0.9 eV for Co (at most 0.3%), and no other element was tested. A distance between such a line and another element's has that error too, and shifts between like compounds should be surer. On the molecules by which we chose the PAW files, r²SCAN's shifts differed on average from those of all-electron PySCF, whose whole core relaxes, by 0.34 eV for Ru (5%; 3 molecules; 0.07 eV in the final-state part alone) and 0.05 eV for C (1%; 10 molecules; 0.03 eV in the final-state part alone). No all-electron calculation has tested the frozen core of Ir. In tests on Al, Cu or Ru, a line moved by 0.02 eV on average and 0.07 at most with the holes twice as far apart, at the same coverage (6 holes, in PBEsol); by 0.01 eV on average and 0.02 at most with a finer k-mesh (6 holes, in PBEsol); by 0.04 eV on average and 0.14 at most with a cutoff of 600 eV and exact projectors (6 holes, in r²SCAN). At the top of a tall species the holes' distance moved one by 0.11 eV. No thicker slab of a metal was tested. No shift of a surface species from a free molecule was checked against measurements, and such a one also has the error of the face's vacuum level. The lines are for this coverage, and include the field of the species in the other cells. In three PBEsol tests outside metals, a quarter of the coverage moved a line by 0.14 to 0.37 eV, or 14 to 27% of the species' change to the vacuum level. A line also depends on its structure: bonds 0.02 Å shorter moved one molecule's Hf 4f by 0.22 eV.", "not_calculated": "The lines of 2 further sorts of atom in or beside the species.", "substrate": {"about": "Its own lines are of a hole in a supercell of 64 atoms of the bulk crystal, at the slab's calculated lattice. The scales' crystals have lattices of their own, so even a pure metal's line can differ a little from the one that sets its scale.", "binding_energy_eV": {"Ir 4f7/2": {"r²SCAN": 60.81, "RPBE": 60.81, "PBEsol": 60.81}}, "clean_face's_work_function_eV": {"r²SCAN": 5.56, "RPBE": 5.35, "PBEsol": 5.64}, "work_function_with_the_species_in_r²SCAN_eV": 3.74}, "lines": [{"line": "Ru 3d5/2", "atom": "Ru1", "which_is": "Ru in C14H17Ru, bonded to 6 C, and to 3 Ir of the surface", "atoms_like_it_with_itself": 1, "bond_lengths_ang": {"C": [2.0, 2.19, 2.19, 2.2, 2.24, 2.25], "surface Ir": [2.51, 2.58, 3.24]}, "height_over_the_clean_face's_outermost_heavy_atom_ang": 2.1, "binding_energy_eV": {"r²SCAN": 279.97, "RPBE": 279.93, "PBEsol": 279.89}, "shifts": [{"from": "free Ru(EtCp)2's Ru bonded to 10 C", "eV": {"r²SCAN": 0.05, "RPBE": -0.09, "PBEsol": 0.11}, "initial-state_part_in_r²SCAN_eV": 2.81, "final-state_part_in_r²SCAN_eV": -2.76}], "in_r²SCAN": {"bader_charge_without_and_with_the_hole_e": [0.57, 0.23], "species'_gain_of_bader_electrons_with_the_hole": 1.1, "correction_for_the_hole's_images_already_included_eV": 0.0}}, {"line": "C 1s", "atom": "C2", "which_is": "C in C14H17Ru, bonded to C and Ru, and to 3 Ir of the surface", "atoms_like_it_with_itself": 1, "bond_lengths_ang": {"C": [1.44], "Ru": [2.0], "surface Ir": [2.02, 2.19, 2.34]}, "height_over_the_clean_face's_outermost_heavy_atom_ang": 1.6, "binding_energy_eV": {"r²SCAN": 284.17, "RPBE": 284.24, "PBEsol": 284.44}, "shifts": [{"from": "free Ru(EtCp)2's C bonded to H, 2 C and Ru (the mean of 4 such atoms, at 289.87 eV in r²SCAN)", "eV": {"r²SCAN": -0.14, "PBEsol": 0.09}, "initial-state_part_in_r²SCAN_eV": 2.99, "final-state_part_in_r²SCAN_eV": -3.13}], "in_r²SCAN": {"bader_charge_without_and_with_the_hole_e": [-0.39, -1.02], "species'_gain_of_bader_electrons_with_the_hole": 1.15, "correction_for_the_hole's_images_already_included_eV": 0.0}}, {"line": "C 1s", "atom": "C3", "which_is": "C in C14H17Ru, bonded to H and C, and to 2 Ir of the surface", "atoms_like_it_with_itself": 1, "bond_lengths_ang": {"H": [1.09], "C": [1.47], "surface Ir": [2.06, 2.09]}, "height_over_the_clean_face's_outermost_heavy_atom_ang": 1.7, "binding_energy_eV": {"r²SCAN": 283.64, "RPBE": 283.72, "PBEsol": 283.86}, "shifts": [{"from": "free Ru(EtCp)2's C bonded to H, 2 C and Ru (the mean of 4 such atoms, at 289.77 eV in r²SCAN)", "eV": {"r²SCAN": -0.56, "RPBE": -0.63, "PBEsol": -0.39}, "initial-state_part_in_r²SCAN_eV": 2.3, "final-state_part_in_r²SCAN_eV": -2.86}], "in_r²SCAN": {"bader_charge_without_and_with_the_hole_e": [-1.03], "species'_gain_of_bader_electrons_with_the_hole": 1.11, "correction_for_the_hole's_images_already_included_eV": 0.0}}, {"line": "C 1s", "atom": "C4", "which_is": "C in C14H17Ru, bonded to H and 2 C, and to Ir of the surface", "atoms_like_it_with_itself": 2, "bond_lengths_ang": {"H": [1.09], "C": [1.44, 1.48], "surface Ir": [2.12]}, "height_over_the_clean_face's_outermost_heavy_atom_ang": 2.1, "binding_energy_eV": {"r²SCAN": 284.1, "RPBE": 284.13, "PBEsol": 284.24}, "shifts": [{"from": "free Ru(EtCp)2's C bonded to H, 2 C and Ru (the mean of 4 such atoms, at 289.87 eV in r²SCAN)", "eV": {"RPBE": -0.31, "PBEsol": -0.11}, "initial-state_part_in_r²SCAN_eV": 2.18, "final-state_part_in_r²SCAN_eV": -2.39}], "in_r²SCAN": {"bader_charge_without_and_with_the_hole_e": [-0.07, -1.16], "species'_gain_of_bader_electrons_with_the_hole": 0.96, "range_of_the_like_atoms'_initial-state_shifts_from_this_one_eV": [0.0, 0.25], "correction_for_the_hole's_images_already_included_eV": 0.0}}, {"line": "C 1s", "atom": "C5", "which_is": "C in C14H17Ru, bonded to 3 C, and to Ir of the surface", "atoms_like_it_with_itself": 1, "bond_lengths_ang": {"C": [1.44, 1.47, 1.52], "surface Ir": [2.21]}, "height_over_the_clean_face's_outermost_heavy_atom_ang": 2.2, "binding_energy_eV": {"r²SCAN": 284.34, "RPBE": 284.36, "PBEsol": 284.5}, "shifts": [{"from": "free Ru(EtCp)2's C bonded to 3 C and Ru", "eV": {"r²SCAN": -0.06, "RPBE": -0.17, "PBEsol": 0.02}, "initial-state_part_in_r²SCAN_eV": 2.36, "final-state_part_in_r²SCAN_eV": -2.42}], "in_r²SCAN": {"bader_charge_without_and_with_the_hole_e": [-0.04, -1.12], "species'_gain_of_bader_electrons_with_the_hole": 0.97, "correction_for_the_hole's_images_already_included_eV": 0.0}}, {"line": "C 1s", "atom": "C6", "which_is": "C in C14H17Ru, bonded to H, 2 C and Ru", "atoms_like_it_with_itself": 4, "bond_lengths_ang": {"H": [1.08], "C": [1.43, 1.43], "Ru": [2.19]}, "height_over_the_clean_face's_outermost_heavy_atom_ang": 4.1, "doubt": "The hole draws much of an electron from the slab, although it lies over 4 Å above the surface. That state may be weak in a spectrum, whose main line would then lie higher.", "binding_energy_eV": {"r²SCAN": 284.53, "RPBE": 284.54, "PBEsol": 284.61}, "shifts": [{"from": "free Ru(EtCp)2's C bonded to H, 2 C and Ru (the mean of 4 such atoms, at 289.87 eV in r²SCAN)", "eV": {"r²SCAN": 0.23, "RPBE": 0.09, "PBEsol": 0.26}, "initial-state_part_in_r²SCAN_eV": 2.25, "final-state_part_in_r²SCAN_eV": -2.02}], "in_r²SCAN": {"bader_charge_without_and_with_the_hole_e": [-0.11, -1.24], "species'_gain_of_bader_electrons_with_the_hole": 0.86, "range_of_the_like_atoms'_initial-state_shifts_from_this_one_eV": [-0.1, 0.05], "correction_for_the_hole's_images_already_included_eV": -0.03}}, {"line": "C 1s", "atom": "C7", "which_is": "C in C14H17Ru, bonded to 3 C and Ru", "atoms_like_it_with_itself": 1, "bond_lengths_ang": {"C": [1.42, 1.44, 1.5], "Ru": [2.25]}, "height_over_the_clean_face's_outermost_heavy_atom_ang": 3.9, "binding_energy_eV": {"r²SCAN": 284.75, "RPBE": 284.73, "PBEsol": 284.85}, "shifts": [{"from": "free Ru(EtCp)2's C bonded to 3 C and Ru", "eV": {"r²SCAN": 0.36, "RPBE": 0.2, "PBEsol": 0.37}, "initial-state_part_in_r²SCAN_eV": 2.37, "final-state_part_in_r²SCAN_eV": -2.01}], "in_r²SCAN": {"bader_charge_without_and_with_the_hole_e": [-0.13, -1.19], "species'_gain_of_bader_electrons_with_the_hole": 0.86, "correction_for_the_hole's_images_already_included_eV": -0.03}}, {"line": "C 1s", "atom": "C8", "which_is": "C in C14H17Ru, bonded to 3 H and C", "atoms_like_it_with_itself": 1, "bond_lengths_ang": {"H": [1.09, 1.09, 1.1], "C": [1.52]}, "height_over_the_clean_face's_outermost_heavy_atom_ang": 3.3, "binding_energy_eV": {"r²SCAN": 284.3, "RPBE": 284.33, "PBEsol": 284.26}, "shifts": [{"from": "free Ru(EtCp)2's C bonded to 3 H and C", "eV": {"r²SCAN": -0.42, "RPBE": -0.54, "PBEsol": -0.38}, "initial-state_part_in_r²SCAN_eV": 1.52, "final-state_part_in_r²SCAN_eV": -1.94}], "in_r²SCAN": {"bader_charge_without_and_with_the_hole_e": [-0.02, -1.13], "species'_gain_of_bader_electrons_with_the_hole": 0.61, "correction_for_the_hole's_images_already_included_eV": -0.05}}, {"line": "C 1s", "atom": "C9", "which_is": "C in C14H17Ru, bonded to 3 H and C", "atoms_like_it_with_itself": 1, "bond_lengths_ang": {"H": [1.09, 1.09, 1.09], "C": [1.52]}, "height_over_the_clean_face's_outermost_heavy_atom_ang": 4.9, "doubt": "With a hole in every cell the work function is under 2 eV, so the species probably draws too many electrons. In one such test, putting the holes twice as far apart cut those by 30%, and the line by 0.11 eV. The hole draws much of an electron from the slab, although it lies over 4 Å above the surface. That state may be weak in a spectrum, whose main line would then lie higher.", "binding_energy_eV": {"r²SCAN": 285.35, "RPBE": 285.44, "PBEsol": 285.33}, "shifts": [{"from": "free Ru(EtCp)2's C bonded to 3 H and C", "eV": {"r²SCAN": 0.63, "RPBE": 0.57, "PBEsol": 0.68}, "initial-state_part_in_r²SCAN_eV": 1.94, "final-state_part_in_r²SCAN_eV": -1.31}], "in_r²SCAN": {"bader_charge_without_and_with_the_hole_e": [0.0, -1.11], "species'_gain_of_bader_electrons_with_the_hole": 0.74}}, {"line": "Ir 4f7/2", "atom": "Ir10", "which_is": "surface Ir bonded to 9 Ir, and to 2 C of the species", "atoms_like_it_with_itself": 3, "bond_lengths_ang": {"Ir": "2.65 to 2.91", "species C": [2.12, 2.34]}, "height_over_the_clean_face's_outermost_heavy_atom_ang": 0.0, "binding_energy_eV": {"r²SCAN": 60.64, "RPBE": 60.64, "PBEsol": 60.64}, "shifts": [{"from": "the substrate's own line", "eV": {"r²SCAN": -0.17, "RPBE": -0.16, "PBEsol": -0.17}, "initial-state_part_in_r²SCAN_eV": -0.3, "final-state_part_in_r²SCAN_eV": 0.13}], "in_r²SCAN": {"bader_charge_without_and_with_the_hole_e": [0.11, -0.06], "range_of_the_like_atoms'_initial-state_shifts_from_this_one_eV": [-0.09, 0.15], "correction_for_the_hole's_images_already_included_eV": 0.0}}, {"line": "Ir 4f7/2", "atom": "Ir11", "which_is": "surface Ir bonded to H and 9 Ir", "atoms_like_it_with_itself": 1, "bond_lengths_ang": {"H": [1.59], "Ir": "2.68 to 2.75"}, "height_over_the_clean_face's_outermost_heavy_atom_ang": 0.1, "binding_energy_eV": {"r²SCAN": 60.63, "RPBE": 60.62, "PBEsol": 60.6}, "shifts": [{"from": "the substrate's own line", "eV": {"r²SCAN": -0.18, "RPBE": -0.19}, "initial-state_part_in_r²SCAN_eV": -0.38, "final-state_part_in_r²SCAN_eV": 0.2}], "in_r²SCAN": {"bader_charge_without_and_with_the_hole_e": [-0.01, -0.2], "correction_for_the_hole's_images_already_included_eV": 0.0}}, {"line": "Ir 4f7/2", "atom": "Ir12", "which_is": "surface Ir bonded to 9 Ir, and to C and Ru of the species", "atoms_like_it_with_itself": 1, "bond_lengths_ang": {"Ir": "2.67 to 2.85", "species C": [2.19], "species Ru": [2.58]}, "height_over_the_clean_face's_outermost_heavy_atom_ang": 0.0, "binding_energy_eV": {"r²SCAN": 60.63, "RPBE": 60.64, "PBEsol": 60.64}, "shifts": [{"from": "the substrate's own line", "eV": {"r²SCAN": -0.18, "RPBE": -0.17, "PBEsol": -0.17}, "initial-state_part_in_r²SCAN_eV": -0.23, "final-state_part_in_r²SCAN_eV": 0.05}], "in_r²SCAN": {"bader_charge_without_and_with_the_hole_e": [-0.01, -0.17], "correction_for_the_hole's_images_already_included_eV": 0.0}}, {"line": "Ir 4f7/2", "atom": "Ir13", "which_is": "surface Ir bonded to 9 Ir, and to C of the species", "atoms_like_it_with_itself": 1, "bond_lengths_ang": {"Ir": "2.67 to 2.80", "species C": [2.06]}, "height_over_the_clean_face's_outermost_heavy_atom_ang": 0.1, "binding_energy_eV": {"r²SCAN": 60.61, "RPBE": 60.61, "PBEsol": 60.61}, "shifts": [{"from": "the substrate's own line", "eV": {"r²SCAN": -0.19, "RPBE": -0.2, "PBEsol": -0.19}, "initial-state_part_in_r²SCAN_eV": -0.32, "final-state_part_in_r²SCAN_eV": 0.13}], "in_r²SCAN": {"bader_charge_without_and_with_the_hole_e": [0.05, -0.12], "correction_for_the_hole's_images_already_included_eV": 0.0}}], "agreement_of_the_functionals": {"shifts_whose_sign_they_agree_on": 9, "shifts_whose_sign_they_disagree_on": 0, "other_shifts_within_0.1_eV_of_zero_in_one_or_more": 4, "their_mean_span": "0.14 eV, or 52% of the shifts' mean size"}, "clean_face's_top_atoms'_binding_energies_in_r²SCAN_eV": ["Ir bonded to 9 Ir, 0.0 Å deep: 60.34", "Ir bonded to 12 Ir, 2.2 Å deep: 60.96"], "structure": {"about": "In Å, with z along the outward normal. The atoms with lines are numbered, and the rest of the species and the slab's nearest atoms follow.", "cell_ang": [[10.844, 0.0, 0.0], [-5.422, 9.391, 0.0], [0.0, 0.0, 23.0]], "atoms": ["Ru1 0.00 0.00 0.00", "C2 -1.87 0.47 -0.55", "C3 -2.86 -2.20 -0.38", "C4 -3.15 0.89 -0.05", "C5 -4.07 -1.54 0.12", "C6 0.25 0.97 1.95", "C7 0.44 -1.35 1.75", "C8 -5.05 -3.74 1.14", "C9 -0.96 -3.21 2.77", "Ir10 -3.35 1.41 -2.10", "Ir11 -1.95 3.73 -2.06", "Ir12 -0.61 1.39 -2.09", "Ir13 -3.29 -3.34 -2.05", "C -4.92 -2.23 1.18", "C -4.23 -0.11 0.08", "H -2.23 -2.72 0.34", "H -4.47 -1.94 2.14", "H -5.91 -1.77 1.17", "H -5.66 -4.08 0.29", "H -5.55 -4.09 2.05", "H -4.08 -4.24 1.06", "H -5.11 0.27 0.59", "H -3.21 1.74 0.62", "C -0.43 -0.27 2.14", "C 0.17 -2.82 1.81", "C 1.65 -0.75 1.31", "C 1.54 0.67 1.41", "H -1.43 -0.39 2.52", "H -0.05 -3.19 0.80", "H 1.09 -3.33 2.11", "H -1.90 -2.74 2.48", "H -0.73 -2.90 3.79", "H -1.11 -4.29 2.76", "H 2.50 -1.29 0.90", "H 2.30 1.39 1.14", "H -0.14 1.95 2.14", "H -1.98 3.73 -0.47", "Ir -1.87 -1.08 -1.85", "Ir -4.74 -0.95 -1.90", "Ir 0.85 -1.06 -2.11", "Ir -0.62 6.05 -2.14", "Ir -4.69 3.70 -2.14", "Ir -4.67 2.11 -4.30", "Ir 0.72 2.12 -4.28", "Ir 2.07 1.36 -2.10", "Ir -1.98 2.13 -4.29", "Ir -3.31 6.05 -2.14", "Ir -1.97 -2.55 -4.28", "Ir -1.97 -5.69 -2.13", "Ir -4.65 -5.66 -2.14", "Ir -3.31 4.47 -4.30", "Ir -0.60 4.48 -4.30", "Ir -6.07 1.38 -2.14", "Ir -4.66 -2.56 -4.28", "Ir -3.31 -0.22 -4.28", "Ir -0.61 -0.22 -4.30", "Ir -0.55 -3.40 -2.13", "Ir -3.32 -4.91 -4.30", "Ir 3.47 -1.00 -2.12"]}, "run_times": ["the ground state of a slab in VASP, in PBEsol and then RPBE and then r²SCAN (97 atoms): 2,390 s on 16 vCPUs (AMD EPYC).", "a core hole of a slab in VASP, in PBEsol and then RPBE and then r²SCAN, 13 runs (97 atoms): 1,905 to 3,483 s each on 16 vCPUs (AMD EPYC, Intel Xeon)."]}